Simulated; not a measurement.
{"formula": "PdAu2Zn6", "space_group": "Immm", "property": "relaxed structure and formation energy", "method": {"name": "r²SCAN", "program": "dft", "known_error": "On alloys and other crystals with few anions or none in our tests, it missed measured formation enthalpies by 0.05 eV per atom and volumes by 1.5% on average. Its competing phases and elements may have used any of our builds. Put on one zero, their energies agreed within 0.13 meV per atom in nine of ten, but about one magnetic run in fifty ended in another state."}, "notes": ["The values with spin–orbit coupling rest on a further run, with no atom moved. All the others leave it out.", "The hull is built from a list of measured and predicted phases of these elements, in the same method. Most of those were relaxed by a learned potential and then loosely by DFT, which in a few left the potential's cell as it was.", "In our tests the cohesive energies of 22 transition metals missed by 0.4 eV per atom on average, and a compound carries its elements' errors in proportion.", "The states at the Fermi level are averaged over about 0.1 eV.", "A label such as Zn1 counts that element's sites, in the structure's order.", "The formation energy is relative to fcc Pd (ferromagnetic in r²SCAN, unlike the real metal; the moments lower that metal by about 10 meV per Pd atom), fcc Au and hcp Zn."], "structure": {"cell": {"a": 4.396, "b": 7.121, "c": 9.311}, "sites": [["Pd", "2a", 0, 0, 0], ["Au", "4i", 0, 0, 0.3241], ["Zn", "4h", 0, 0.3057, 0.5], ["Zn", "8l", 0, 0.3027, 0.1579]], "relaxed_in": "r²SCAN", "before_relaxation": {"source": "a calculated one from the Alexandria database", "space_group": "C2/m", "cell": {"a": 12.408, "b": 6.468, "c": 4.318, "beta": 106.41}, "sites": [["Pd", "2a", 0, 0, 0], ["Au", "4i", 0.3337, 0, 0.3388], ["Zn", "4h", 0, 0.2205, 0.5], ["Zn", "8j", 0.1614, 0.2622, 0.1566]]}}, "values": {"formation_energy_eV_per_atom": -0.213, "energy_above_hull_meV_per_atom": 72, "cohesive_energy_eV_per_atom": 2.41, "band_gap_eV": 0.0, "states_at_fermi_level_per_eV_per_atom": 0.3, "unenhanced_sommerfeld_coefficient_mJ_per_K2_per_mol_of_atoms": 0.7, "density_g_per_cm3": 10.17, "volume_Å3_per_atom": 16.19, "magnetic_order": "none", "formation_energy_with_spin_orbit_eV_per_atom": -0.22, "band_gap_with_spin_orbit_eV": 0.0, "states_at_fermi_level_with_spin_orbit_per_eV_per_atom": 0.3, "dimensions_of_bonding": 3, "is_polar": false, "nearest_neighbours_Å": {"Pd–Zn": 2.6, "Au–Zn": 2.61}, "neighbours": {"Pd": "8 Zn (4 at 2.60 and 4 at 2.61 Å) and 2 Au at 3.02 Å", "Au": "8 Zn (4 at 2.61, 2 at 2.65 and 2 at 2.72 Å), 1 Pd at 3.02 Å and 1 Au at 3.28 Å", "Zn1": "2 Pd at 2.60 Å, 2 Au at 2.72 Å and 7 Zn (4 at 2.75, 1 at 2.77 and 2 at 3.19 Å)", "Zn2": "1 Pd at 2.61 Å, 3 Au (2 at 2.61 and 1 at 2.65 Å) and 7 Zn at 2.75 to 3.19 Å"}, "lowest_mixture_of_other_formulas": [{"formula": "Au2Zn3", "space_group": "Cmcm", "share_of_atoms": 0.556, "formation_energy_eV_per_atom": -0.211, "structure_is_from": "Alexandria"}, {"formula": "PdZn3", "space_group": "I4/mmm", "share_of_atoms": 0.444, "formation_energy_eV_per_atom": -0.376, "structure_is_from": "the Materials Project"}], "energy_above_that_mixture_meV_per_atom": 72}, "notes_on_the_results": {"notes": ["DFT reaches this structure both by itself and after a learned potential has taken the relaxation's first steps. No distortion of lower symmetry was looked for, except any that an order of spins or orbitals brings, so the crystal may be unstable against one.", "The crystal's relaxation began in space group C2/m with 9 atoms in the primitive cell, and ended within 0.03 Å of the higher symmetry of space group Immm.", "Another structure of this formula, one from Alexandria in space group C2/m, lies 63 meV per atom below the crystal. That structure has a formation energy of −0.275 eV per atom and 14.7 Å³ per atom, and is listed with 9 atoms in its primitive cell. On its own mesh of k-points, that structure's gap is zero in r²SCAN.", "No lower state came from starting with parallel spins."]}, "run_times": {"relaxation_and_ground_state": ["The learned potential PET-MAD, first guess at the structure, which DFT may not use (9 atoms): 14 s on 4 vCPUs (Intel Xeon).", "r²SCAN single point, 3 runs (9 atoms): from 16 s (256 k-points, light settings) to 25 s (75 k-points, spin-polarised) on 4 vCPUs (Intel Xeon), summing to 59 s.", "r²SCAN single point, 2 runs (9 atoms, 256 k-points, spin-polarised, light settings): 11 to 12 s each on 16 vCPUs (Intel Xeon).", "r²SCAN relaxation, 3 runs (9 atoms): from 10 s (288 k-points, 9 steps) to 26 s (648 k-points, 4 steps) on 16 vCPUs, summing to 58 s.", "r²SCAN relaxation (9 atoms, 96 k-points, 3 steps): 17 s on 4 vCPUs (Intel Xeon).", "r²SCAN single point with band energies (9 atoms, 288 k-points, bands at 418 k-points): 32 s on 16 vCPUs (Intel Xeon).", "r²SCAN single point with density of states (9 atoms, 147 k-points, 1,176-point k-mesh for the density of states): 24 s on 16 vCPUs (Intel Xeon).", "r²SCAN+SOC single point with density of states (9 atoms, 147 k-points, 1,176-point k-mesh for the density of states): 21 s on 16 vCPUs (AMD EPYC).", "Together these used 48 vCPU-minutes."]}}